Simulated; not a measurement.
{"formula": "Li2AuGa", "space_group": "F-43m", "property": "Mössbauer parameters", "of": {"nucleus": "197Au"}, "method": {"name": "r²SCAN", "program": "dft", "known_error": "In our tests on ten salts, and no alloy, its splittings missed the measured ones by 0.4 mm/s on average, and by as much where they were small."}, "notes": ["The parameters are for atoms at rest. They are calculated with harder PAW data than usual. Velocities are for the γ ray of 77.3 keV.", "The line was fitted to shifts from −1.47 to +2.45 mm/s, so one outside that range may be further off.", "The values leave out spin–orbit coupling."], "structure": {"cell": {"a": 6.172}, "sites": [["Li", "4a", 0, 0, 0], ["Li", "4c", 0.25, 0.25, 0.25], ["Au", "4b", 0.5, 0.5, 0.5], ["Ga", "4d", 0.75, 0.75, 0.75]], "relaxed_in": "r²SCAN", "starting_structure": "a measured one from the Crystallography Open Database"}, "values": {"sites": {"Au": {"isomer_shift_mm_per_s": null, "quadrupole_splitting_mm_per_s": 0}}}, "ground_state": {"method": "r²SCAN", "program": "dft", "energy_above_hull_meV_per_atom": 0, "magnetic_order": "none"}, "notes_on_the_results": {"notes": ["At Au the isomer shift comes out as +4.31 mm/s.", "By Löwdin's projections, Au's d orbitals hold 9.67 electrons. These counts move charge from anions to cations, so they compare only between sites with like neighbours, and to about 0.03 electron.", "The isomer shift is against a source in Pt, from the density at the nucleus by a straight line that is fitted to the measured shifts of 12 sites. It misses those by nearly a fifth of their range, so the shift isn't given as a value."]}, "run_times": {"this_property": ["r²SCAN single point with electric field gradients, 2 runs (4 atoms, 800 eV cutoff): 27 s (19×19×19 k-mesh) and 2.3 min (26×26×26 k-mesh) on 4 vCPUs.", "r²SCAN single point (4 atoms, 15×15×15 k-mesh): 26 s on 4 vCPUs (Intel Xeon).", "Together these used 13 vCPU-minutes."]}}